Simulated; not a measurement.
{"formula": "Mg2BrCl3", "space_group": "R-3m", "property": "point defect", "of": {"defect": "interstitial Br"}, "method": {"name": "r²SCAN+rVV10 supercell at one k-point, searched from several starting structures in PBEsol, corrected for its size, and set against HSE06's band edges", "program": "VASP 6.6.1, with our DFT code for the band edges and the permittivity, and pydefect 0.10.1 for the correction"}, "notes": ["Charges from +3 to −1 were calculated, in a supercell of 48 atoms whose images lie 10.4 Å apart. There, at one mean-value k-point, away from Γ, VASP relaxed 42 defect structures with PBEsol, and then, with r²SCAN+rVV10, the best at each charge that the defect held. A relaxation stops, often at its first step in the second functional, once it is predicted to gain under 4 meV more in the first or 8 meV in the second, and that gain is counted. One that runs out of steps may have up to 50 meV left. The size correction (after Kumagai and Oba) uses a static permittivity of 3.5 to 6.3 by axis.", "The remaining notes are on the crystal's structure and ground state.", "The gap of a halide in r²SCAN+rVV10 is typically 25 to 35% too narrow, by our tests."], "caution": "Some of these results are doubtful; see the notes after them.", "structure": {"cell": {"a": 7.346, "c": 18.01}, "sites": [["Mg", "3a", 0, 0, 0], ["Mg", "9e", 0.5, 0, 0], ["Br", "6c", 0, 0, 0.2459], ["Cl", "18h", 0.1657, 0.8343, 0.5921]], "relaxed_in": "r²SCAN+rVV10", "starting_structure": "a calculated one from the Alexandria database"}, "values": {"host_band_gap_eV": 6.52, "stable_charges": [1, 0, -1], "transition_levels": [{"charges": "+1/0", "above_valence_band_eV": 2.4, "below_conduction_band_eV": 4.12}, {"charges": "0/-1", "above_valence_band_eV": 2.63, "below_conduction_band_eV": 3.89}], "formation_energy_with_fermi_level_at_valence_band_top_eV": {"+2": 2.01, "+1": 1.46, "0": 3.85, "-1": 6.48}, "formation_energy_with_fermi_level_in_mid_gap_eV": 3.22, "growth_for_these_energies": {"favours_the_defect": "most", "chemical_potentials_from_elements_at_0_K_eV": {"Br": -1.08}, "in_equilibrium_with": ["Br₂ gas at 1000 K and 1 bar"]}, "opposite_growth": {"chemical_potentials_from_elements_at_0_K_eV": {"Br": -2.56}, "in_equilibrium_with": ["elemental Mg", "solid MgBr₂ from the Materials Project"], "adds_to_formation_energy_eV": 1.48}, "unpaired_electrons": {"+1": 0, "0": 1, "-1": 0}, "capture_of_a_carrier": {"charge_before": 0, "captures": "electron", "zero_phonon_line_eV": 3.89, "relaxation_energy_eV": 1.47, "mean_phonon_energy_meV": 36, "huang_rhys_factor": null, "classical_barrier_to_nonradiative_capture_eV": 1.0, "emission_peak_if_radiative_eV": 2.42, "emission_width_at_300_K_eV": 0.7}}, "ground_state": {"method": "r²SCAN+rVV10", "program": "our DFT code", "energy_above_hull_meV_per_atom": 5, "magnetic_order": "none"}, "notes_on_the_results": {"notes": ["Aligned by the mean electrostatic potential, HSE06's valence-band top lies 0.54 eV below r²SCAN+rVV10's, and its conduction-band bottom 0.04 eV above r²SCAN+rVV10's, whose gap is 5.94 eV with the supercell's settings. Unless it is said below, a deep level stays put while those edges move, so its depth changes by that edge's shift.", "At a charge of −1, it has 3 Mg at 2.48 to 2.64 Å, and one Cl atom has moved 3.4 Å away from it. At a charge of 0, with one unpaired electron and 85% of the atoms' spin on two Cl, it has 3 Mg at 2.57 to 2.69 Å, and one Cl atom has moved 4.0 Å away from it. At a charge of +1, it has 1 Cl at 2.34 Å and 1 Br at 2.44 Å.", "These energies put the crystal 5 meV per atom above its competing phases of other formulas, which is within the functional's error, so it is taken as level with them, which narrows the chemical potentials' range or fixes them. From its element at 0 K, whatever else that would form, it costs 1.08 eV less.", "At a charge of 0 the defect can capture an electron from the conduction-band bottom, which frees 3.89 eV. The atoms then move, and give 1.47 eV to phonons, so the emission peaks at 2.42 eV. Of that relaxation, 0.27 eV is the correction for the cell's size, mostly for the ions' polarisation beyond it. The motion and its forces are only those within the cell. By the forces that set off that motion, the phonons' mean energy is 36 meV, and so the Huang–Rhys factor is 41. That makes the band 0.54 eV wide at half its height in the cold, and 0.70 eV at 300 K. The two states' parabolas cross 1.00 eV up, which is the classical barrier to capture without light. Any error in HSE06's gap passes into these energies. Stiff modes rule the phonons' mean energy, and far softer ones may rule the atoms' motion, so that Huang–Rhys factor can't be trusted. In our tests in GaN, this method's emission peaks were 0.15 to 0.9 eV too low.", "At charges of +3, +1 and −1, nine of the structures began with this Br exchanged with a nearby Cl. Low-lying results were relaxed at neighbouring charges too. The promising ones were relaxed with r²SCAN+rVV10 too, and were to count only where they lay over 0.05 eV below the best other structure. In VASP's runs with r²SCAN+rVV10, those led to a lower structure than the rest of the search did, by 0.10 eV at +2, 0.06 eV at 0 and 0.39 eV at −1. At +2, 0 and −1 this Br has taken the place of one Cl, and lies 0.24 to 0.65 Å from that site. So the defect is there really Br on Cl's site, with an interstitial Cl 2.47 to 3.74 Å away. At 0 that Cl has 1 Mg at 2.39 Å and 2 Cl at 2.46 to 2.75 Å. No barrier between the forms was calculated, so a higher one may persist, with other levels. Not every stable charge has that form, and a level between two forms holds only in equilibrium, since the atoms have to change places. At +3 a structure with this Br on Cl's site and one with it as an ordinary interstitial are about equally low, so which of them the defect takes is uncertain. At +2 a structure with this Br on Cl's site and one with it as an ordinary interstitial are about equally low, so which of them the defect takes is uncertain. At 0 a structure with this Br on Cl's site and one with it as an ordinary interstitial are about equally low, so which of them the defect takes is uncertain. Once this Br has the site of one Cl, and that atom lies about 3.8 Å away or more, the two are taken as separate defects, and aren't counted here. Those may together cost less.", "These numbers aren't settled, and are only for information. With the Fermi level at the valence-band top, the formation energy came out at 2.55 eV at a charge of +3.", "Br₂ and Cl₂ are taken as no richer than at 1000 K and 1 bar, and all else is at 0 K. With the Fermi level less than 0.04 eV below the conduction-band bottom its energy is below zero, so it would form until it had pushed the Fermi level back.", "The size correction reaches 1.7 eV, so the energy at a charge of +2 is less sure. The charge 0 is stable by only 0.12 eV, which is within this method's error, so it may not be stable at all. Each charge's spin was chosen at a k-point that splits degenerate levels, and in PBEsol unless another came close there, so a higher one may be the true one. Only its likeliest places were calculated, so a lower one may have been missed. Only the nearest neighbours are listed, so longer bonds may be left out. HSE06 often makes so wide a gap too narrow, by a few tenths of an eV or, in the widest, by over 2 eV, so levels may lie further from one edge or both than is given, and one just inside the true gap may be missed. The edges' error also passes into the formation energies of charged states, and of those with a shallow or localised carrier."], "on_the_method": {"known_error": "This sort of defect wasn't checked systematically, but donors' levels deeper than 0.1 eV were 0.4 eV from measured ones on average, and anion vacancies' 0.6 eV; formation energies were 0.5 eV off for Schottky and Frenkel pairs, nearly all in halides, and a like calculation of neutral oxygen vacancies was 0.8 eV off."}}, "run_times": {"this_property": ["Our DFT code, r²SCAN single point, 2 runs (12 atoms): 6 s (3×3×3 k-mesh) and 7 s (5×5×5 k-mesh) on 4 vCPUs.", "Our DFT code, r²SCAN single point with band energies, 3 runs (12 atoms): from 6 s (3×3×3 k-mesh, bands at 3 k-points) to 8 s (4×4×4 k-mesh, bands at 4 k-points) on 4 vCPUs, summing to 22 s.", "Our DFT code, HSE06 single point (12 atoms, 25 k-points): 17 s on 16 vCPUs (Intel Xeon).", "Our DFT code, r²SCAN DFPT Γ-point phonons, permittivity and Born charges with their ground state (12 atoms, 3×3×3 k-mesh, further k-points of its own for the field's response): 21 s on 16 vCPUs (Intel Xeon).", "pydefect, finite-size charge corrections, 48 runs: 1 to 4 s each on 4 vCPUs, summing to 2.0 min.", "Its runs, timed or not, include those on the perfect crystal, and any on an element, but not those behind its hull of competing phases."]}}